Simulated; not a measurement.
{"formula": "BaTa2V2O11", "space_group": "R-3m", "property": "electronic permittivity and Born charges", "method": {"name": "HSE06 perturbation theory, with the ions held, on the structure from r²SCAN", "program": "dft", "known_error": "In our tests of HSE06 on 19 crystals without moments, the electronic permittivity was typically 2% from the measured one, and at worst 35% too low."}, "notes": ["The indices and the reflectance, at normal incidence, hold well below the gap and above the vibrations, and the polarisability is by Clausius and Mossotti's relation. A single permittivity is a mean over directions, and the single index and the reflectance follow from the mean electronic permittivity. The principal indices are listed lowest first, and the birefringence is their spread.", "Tensors have x along a and y in the plane of a and b, and a Born tensor is that of the atom at its site's listed position, with a row for each direction of the field. An element's sites are numbered in the structure's order.", "The values leave out spin–orbit coupling.", "The remaining notes are on the crystal's structure and ground state.", "In our tests on thirteen oxides of pentavalent V, the gap in r²SCAN was from 13% narrower than the measured one to 30% wider, and more often wider.", "With spin–orbit coupling a gap in r²SCAN is usually too narrow, so it needn't be nearer the real one than the gap without."], "caution": "Some of these results are doubtful; see the notes after them.", "structure": {"cell": {"a": 5.552, "c": 28.278}, "sites": [["Ba", "3a", 0, 0, 0], ["Ta", "6c", 0, 0, 0.1307], ["V", "6c", 0, 0, 0.3984], ["O", "6c", 0, 0, 0.3404], ["O", "9d", 0.5, 0, 0.5], ["O", "18h", 0.1614, 0.8386, 0.0832]], "relaxed_in": "r²SCAN", "starting_structure": "a calculated one, made by putting other elements into a structure from the Materials Project or the Crystallography Open Database and relaxing it with the learned potential PET-OMat"}, "values": {"electronic_permittivity": 3.82, "refractive_index": 1.95, "principal_refractive_indices": [1.893, 1.985, 1.985], "birefringence": 0.092, "reflectance_below_the_gap": 0.104, "electronic_polarisability_Å3_per_formula_unit": 29.1, "electronic_permittivity_tensor": [[3.94, 0, 0], [0, 3.94, 0], [0, 0, 3.58]], "born_charges_e": [{"site": "Ba", "mean": 2.77, "tensor": [[2.58, 0, 0], [0, 2.58, 0], [0, 0, 3.17]]}, {"site": "Ta", "mean": 8.35, "tensor": [[8.82, 0, 0], [0, 8.82, 0], [0, 0, 7.41]]}, {"site": "V", "mean": 4.38, "tensor": [[4.72, 0, 0], [0, 4.72, 0], [0, 0, 3.68]]}, {"site": "O1", "mean": -1.55, "tensor": [[-0.88, 0, 0], [0, -0.88, 0], [0, 0, -2.91]]}, {"site": "O2", "mean": -3.11, "tensor": [[-1.26, 0, 0], [0, -5.64, 2.68], [0, 2.13, -2.44]]}, {"site": "O3", "mean": -2.63, "tensor": [[-3.91, 1.71, 1.55], [1.71, -1.94, -0.89], [1.21, -0.7, -2.04]]}]}, "ground_state": {"method": "r²SCAN", "program": "dft", "energy_above_hull_meV_per_atom": 0, "magnetic_order": "none"}, "notes_on_the_results": {"notes": ["The structure's stability wasn't tested in HSE06. In r²SCAN a vibration at Γ is imaginary, at 36i cm⁻¹."]}, "run_times": {"this_property": ["HSE06 single point (16 atoms, 16 k-points): 10 s on 16 vCPUs (AMD EPYC).", "HSE06 DFPT permittivity and Born charges with their ground state (16 atoms, 16 k-points, further k-points of its own for the field's response): 48 s on 16 vCPUs (AMD EPYC).", "Together these used 15 vCPU-minutes."]}}